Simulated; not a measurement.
{"formula": "NiGa5", "space_group": "I4/mcm", "property": "Seebeck coefficient against doping and temperature", "of": {"carriers": "holes"}, "method": {"name": "Boltzmann equation at a constant relaxation time, on r²SCAN's bands with spin–orbit coupling", "program": "The DFT code and BoltzTraP2 26.3.1", "known_error": "In our tests on six undoped semimetals at 300 K, it had the wrong sign in four, and missed the measured coefficients by 9 to 177 μV/K. In later tests with the DFT code on ScAs and WSi₂, whose bands overlap by over 1 eV, it had the right signs, and missed their small coefficients by up to 7 μV/K. Our only test on a doped crystal whose bands overlap by over 0.1 eV in r²SCAN was Cu₃SbSe₄, which is really a semiconductor, and there it missed measured coefficients by up to 340 μV/K."}, "notes": ["Each mass is that of one parabolic band with as many holes and the same conductivity or Seebeck coefficient. Those are of the holes alone, and count the undoped crystal's own among them.", "The values without an axis are for grains of all orientations side by side.", "While one sign of carrier conducts, the coefficient depends on how the relaxation time changes with energy, and not on its length. The second set of values has scattering in proportion to the density of states, which in doped crystals missed measurements by more, nearly always falling short, and sometimes had the wrong sign. Among undoped semimetals it had the measured sign in CoSi, NbP, NbAs, TaAs and ScAs, but on r²SCAN's bands not in Fe₂VAl.", "Doping only moves the Fermi level in the static crystal's bands, which is crude at 10²¹ per cm³. Phonon drag and polarons are left out, and whether the crystal can be so doped or so heated isn't calculated."], "caution": "Some of these results are doubtful; see the notes after them.", "structure": {"cell": {"a": 6.276, "c": 9.604}, "sites": [["Ni", "4a", 0, 0, 0.25], ["Ga", "4c", 0, 0, 0], ["Ga", "16l", 0.1505, 0.6505, 0.1431]], "relaxed_in": "r²SCAN", "starting_structure": "a calculated one from the Materials Project"}, "values": {"seebeck_coefficient_microvolt_per_K": null}, "ground_state": {"method": "r²SCAN", "program": "dft", "energy_above_hull_meV_per_atom": 35, "magnetic_order": "none"}, "notes_on_the_results": {"notes": ["The interpolation misses further points by about 19 meV, which is more than our check allows. So the figures are only a guide, and aren't counted as this crystal's values.", "The undoped crystal's own electrons and holes change the coefficient by 10 μV/K or more up to 10²¹ per cm³ at 300 K, up to 10²¹ at 600 K and up to 10²¹ at 900 K, and the second set's often at heavier doping and lower temperature too. Those values, of which some even have their sign reversed, hang on the overlap, and on giving electrons and holes the same relaxation time.", "The bands have an overlap of 0.97 eV, against an overlap of 0.95 eV without spin–orbit coupling. A narrow gap or an overlap can change much with the method, and these results with it.", "Within 0.3 eV of their top, the valence bands have maxima at the zone-boundary point k = (0.5, 0.5, 0.5) (2 valleys), at a point near k = (0.67, 0, 0) (4 valleys, 0.20 eV lower), at a point near k = (0.2, 0.2, 0) (4 valleys, 0.26 eV lower), at a point near k = (0.25, 0.15, 0) (8 valleys, 0.26 eV lower) and further off at other points. Here k is in the reciprocal axes of the conventional cell. Valleys with a barrier of under 15 meV between them count as one.", "BoltzTraP2 interpolated the bands from 668 k-points that symmetry leaves distinct, and misses further points in and around the overlap by about 19 meV.", "If the real crystal has a gap, even HSE06 may leave it too narrow or closed, since the structure was relaxed without one, which can move the bonds that set it.", "The undoped values hang on the overlap, and the coefficient above all on the assumption that electrons and holes have the same relaxation time. At 300 and 600 K the two sets disagree even in its sign, so the bands alone don't settle it.", "No doping that was calculated gives the coefficient the carriers' own sign, so they have no power factor."]}, "run_times": {"this_property": ["r²SCAN+SOC single point with band energies, 6 runs (12 atoms, 7×7×7 k-mesh): from 26 s (bands at 27 k-points) to 1.7 min (bands at 162 k-points) on 16 vCPUs (AMD EPYC), summing to 5.2 min.", "BoltzTraP2, band interpolation and Boltzmann transport (12 atoms, 12 bands, 668 irreducible k-points): 15 s on 4 vCPUs (AMD EPYC).", "BoltzTraP2, band interpolation and search for valleys (12 atoms, 12 bands, 668 irreducible k-points): 12 s on 4 vCPUs (AMD EPYC).", "Together these used 84 vCPU-minutes."]}}